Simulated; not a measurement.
{"formula": "Cu2NiGeO4", "space_group": "P2/m", "property": "Bader charges", "method": {"name": "r²SCAN+U (U = 2.4 eV on Ni), with Bader's analysis of the density", "program": "our DFT code", "known_error": "In our tests on over 100 crystals, our DFT code's and VASP's mean charges of an element differed by 0.01 e in the median, and by about 0.3 e at most, in perchlorates, where our DFT code's match a calculation with all the electrons."}, "notes": ["A Bader charge is not an oxidation state: in a salt it's usually smaller, and in an alloy it also counts how the atoms share the space.", "Our own script averages the atoms' charges, and gives any maximum of the density on a bond between two like atoms of a non-metal or metalloid to those atoms.", "The remaining notes are on the crystal's structure and ground state.", "r²SCAN binds monovalent Cu in oxides too weakly against divalent Cu and the metal, by about 0.1 eV for each Cu atom in our test against measurement. So it makes Cu₂O unstable against CuO and Cu, though the real one is stable.", "In our tests on oxides of divalent Mn or Ni, the gap in r²SCAN with a U was mostly too narrow, by up to 1.8 eV.", "r²SCAN+U can choose the wrong magnetic order, or give one to a crystal that really has none."], "structure": {"cell": {"a": 5.168, "b": 2.938, "c": 5.985, "beta": 108.31}, "sites": [["Cu", "1a", 0, 0, 0], ["Cu", "1e", 0.5, 0.5, 0], ["Ni", "1f", 0, 0.5, 0.5], ["Ge", "1g", 0.5, 0, 0.5], ["O", "2m", 0.1328, 0, 0.3251], ["O", "2n", 0.4137, 0.5, 0.6767]], "relaxed_in": "r²SCAN+U (U = 2.4 eV on Ni)", "starting_structure": "a guess, made by putting other elements into another crystal's structure, and relaxing or resizing it with learned potentials"}, "values": {"mean_charges_e": {"Cu": 0.59, "Ni": 1.32, "Ge": 2.49, "O": -1.25}, "mean_basin_volumes_Å3": {"Cu": 14.2, "Ni": 8.6, "Ge": 6.2, "O": 10.8}}, "ground_state": {"method": "r²SCAN+U", "program": "our DFT code", "energy_above_hull_meV_per_atom": 6, "magnetic_order": "antiferromagnetic"}, "run_times": {"this_property": ["Our DFT code, r²SCAN+U single point with Bader charges (16 atoms, 216 k-points, spin-polarised): 28 s on 16 vCPUs (AMD EPYC)."]}}